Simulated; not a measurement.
{"property": "adsorption energy", "adsorbate": "SF6", "adsorbate_name": "sulfur hexafluoride", "adsorbate_formula": "F6S", "surface": "a free monolayer of WS₂", "series": ["Adsorption of fluorinating gases on a free monolayer of WS₂, changing the gas", "Adsorption of the compounds MF6 on a free monolayer of WS₂, changing the central atom M", "Adsorption of SF6 on layered materials, changing the material"], "definition": "The energy of the slab with one adsorbate, less those of the relaxed clean slab and the free adsorbate, so that a negative one means binding. It has no zero-point, thermal or spin–orbit term.", "method": "Plane-wave PAW DFT, with a dipole correction and Gaussian smearing of 0.01 eV, extrapolated to none. r²SCAN+rVV10 relaxed the slabs at a cutoff of 570 eV with a shifted 2×2 mesh. rev-vdW-DF2, RPBE-D3, HSE06-D3 and ωB97M-V are self-consistent single points on those structures, at 510 eV (570 for ωB97M-V). D3 is the dftd3 library's, with zero damping for RPBE and Becke–Johnson damping for HSE06. The free adsorbate is in a box, at Γ. The DFT code's cutoffs are the middle of a smooth edge, and its single points have its search for lower electronic states. The slab's runs have no spin, and that with the adsorbate was tested for a magnetic state.", "slab": "The sheet has the bulk crystal's lattice, and one atom is held so that it can't drift. Its cell has 32 S and 16 W, and one adsorbate on one side, which is 0.72 per nm².", "search": "The learned potential PET-MAD with D3 and another learned potential proposed poses from 240 starts and 48 further moves. DFT took a few steps in 10 trials, and went on to relax 4. The search was for the whole molecule, and didn't look for its reactions, whose products may lie much lower. Starts were put in contact, so a barrier may lie between the gas and a structure here.", "known_errors": "Against 9 measured energies of hydrocarbons, N₂ and CO on graphite or graphene, r²SCAN+rVV10 passed our check. It missed them by 0.01 eV on average (3% of their mean), and changes between like cases by 0.02 eV (7%). The other methods' errors in the energies were 6% in rev-vdW-DF2 and 6% in RPBE-D3. None of those adsorbates had F or S, so this case counts as unchecked. In 76 adsorptions of molecules on silicon and, less often, its oxide and nitride, mostly weak ones, the mean differences from our values corrected to CCSD(T) were 8% (0.05 eV) for r²SCAN+rVV10, 10% for rev-vdW-DF2, 12% for ωB97M-V, 15% for RPBE-D3 and 17% for HSE06-D3. In 70 random cases, two searches that were at least as thorough as this one differed by over 0.05 eV in five (by up to 1.2 eV, or about 50%), and in a sixth only one of them found a minimum with the molecule whole. So a lower structure is missed in a few per cent or more. In 25 cases, 1.3 to 2 times the area moved the energy by 0.02 eV on average (1%), and 0.19 at most. In 27 cases on nine crystalline faces, a slab half as thick again moved it by 0.01 eV on average (1%) and 0.08 at most, but on rutile TiO₂(110) the thickness moved it by up to 0.3 eV (12%).", "adsorption_energy_eV": {"r²SCAN+rVV10": -0.22, "rev-vdW-DF2": -0.18, "RPBE-D3": -0.21, "HSE06-D3": -0.28, "ωB97M-V": -0.25}, "agreement": "The 5 functionals agree on the sign. They span 0.10 eV, or 45% of r²SCAN+rVV10's value.", "in_r²SCAN+rVV10": {"geometry": {"about": "A bond here is a distance within 0.4 Å of the sum of two covalent radii, or 0.3 Å with H.", "binding": "No atom of it is within bonding distance of the surface, and it has no ordinary hydrogen bond.", "pair_that_comes_nearest_to_a_bond_ang": {"adsorbate F to surface S": 3.38}, "height_of_its_lowest_F_over_the_outermost_S_ang": 2.97, "its_most_changed_bonds_free_and_adsorbed_ang": {"S–F": [[1.574, 1.573], [1.574, 1.573], [1.574, 1.573], [1.574, 1.575]]}, "largest_move_in_the_slab_but_for_H_ang": {"S": 0.0}, "shortest_distance_to_its_periodic_images_ang": 10.45}, "parts_of_the_energy_eV": {"straining_the_slab": 0.0, "straining_the_adsorbate": 0.0, "joining_the_two_in_those_shapes": -0.22}, "rVV10's_term_within_the_whole_eV": -0.19, "bader_charges_e": {"net_on_the_adsorbate's_atoms": -0.02}, "dipole_of_the_free_adsorbate_debye": 0.0, "shift_of_the_vacuum_level_on_adsorption_eV": -0.03, "structure": {"about": "In Å, from the slab's nearest atom, with z along the outward normal.", "cell_ang": [[12.682, 0.0, 0.0], [-6.341, 10.983, 0.0], [0.0, 0.0, 24.0]], "adsorbate": ["S 0.01 1.84 3.88", "F 0.02 0.56 4.80", "F 1.14 1.20 2.98", "F 1.11 2.49 4.79", "F -1.09 1.18 2.97", "F -1.11 2.47 4.78", "F 0.00 3.12 2.97"], "nearest_atoms_of_the_slab": ["S 0.00 0.00 0.00", "S 1.59 2.75 0.00", "S -1.59 2.75 0.00", "S 0.00 5.49 0.00", "S 3.17 0.00 0.00", "S -3.17 0.00 0.00", "W 0.00 3.66 -1.56", "W -1.59 0.92 -1.56", "W 1.59 0.92 -1.56", "S 4.75 2.75 0.00"]}}, "orbital_levels_from_the_vacuum_eV": {"about": "A thin slab's edges differ from a thick crystal's, and may be those of either face. An empty level within 1.2 eV of the vacuum is left out.", "r²SCAN+rVV10": {"clean_slab_over_the_whole_zone": {"highest_filled": -5.95, "lowest_empty": -3.98}, "free_adsorbate": {"highest_filled": -10.69, "lowest_empty": -2.46}, "clean_slab_on_the_mesh": {"highest_filled": -6.01, "lowest_empty": -3.9}, "with_the_adsorbate_on_the_mesh": {"highest_filled": -5.97, "lowest_empty": -3.86, "shares_of_those_on_the_adsorbate": [0.0, 0.0]}}, "HSE06": {"clean_slab_over_the_whole_zone": {"highest_filled": -6.12, "lowest_empty": -3.79}, "free_adsorbate": {"highest_filled": -12.01, "lowest_empty": -2.0}, "clean_slab_on_the_mesh": {"highest_filled": -6.19, "lowest_empty": -3.69}, "with_the_adsorbate_on_the_mesh": {"highest_filled": -6.16, "lowest_empty": -3.66, "shares_of_those_on_the_adsorbate": [0.0, 0.0]}}}, "runs_below": "They are those on the slab with its adsorbate, and any that ran out of memory. The references' had like inputs, and are left out with their warnings. The first steps were stopped after six on purpose, which the DFT code can call a failure.", "run_times": ["relaxations with a learned potential, and not DFT (55 atoms): 9 s on one shared H100.", "search for poses with the learned potential PET-MAD-S 1.6.0 and D3 (55 atoms): 712 s on 16 vCPUs (AMD EPYC).", "r²SCAN+rVV10 first steps from several poses in the DFT code, 3 runs (55 atoms): 438 to 516 s each on 8 vCPUs (Intel Xeon).", "r²SCAN+rVV10 relaxation, 3 runs (55 atoms): 84 to 525 s each on 8 vCPUs (Intel Xeon).", "r²SCAN+rVV10 single point, 2 runs (55 atoms): 279 to 432 s each on 8 vCPUs (AMD EPYC, Intel Xeon).", "rev-vdW-DF2 and RPBE single points (55 atoms): 47 s on 8 vCPUs (AMD EPYC).", "HSE06 single point (55 atoms): 557 s on 8 vCPUs (AMD EPYC).", "run in the DFT code that needed more memory: 2,009 s on 8 vCPUs (Intel Xeon).", "ωB97M-V single point (55 atoms): 2,837 s on 16 vCPUs (Intel Xeon)."]}